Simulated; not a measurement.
{"formula": "Ba2Cd2As2O", "space_group": "P6_3/mmc", "property": "electric field gradients and quadrupole couplings", "method": {"name": "r²SCAN+rVV10", "program": "dft", "known_error": "In our tests on 74 crystals, 83 quadrupole couplings of various elements lay typically 10% from the measured ones, and within 25% four times in five, though small ones can be far off."}, "notes": ["The gradients are for atoms at rest. Vzz is the tensor's principal value of largest size. A coupling is the size of eQVzz/h, for the isotope's tabulated quadrupole moment Q (Stone, IAEA, INDC(NDS)-0833, 2021). A site's number counts its element's sites in the structure's order.", "The remaining notes are on the crystal's structure and ground state.", "The gap of an oxide of Zn, Cd, In or tetravalent Sn in r²SCAN+rVV10 is often half the real one."], "structure": {"cell": {"a": 4.52, "c": 20.151}, "sites": [["Ba", "2a", 0, 0, 0], ["Ba", "2b", 0, 0, 0.25], ["Cd", "4f", "1/3", "2/3", 0.1367], ["As", "4f", "1/3", "2/3", 0.6035], ["O", "2c", "1/3", "2/3", 0.25]], "relaxed_in": "r²SCAN+rVV10", "starting_structure": "a calculated one from the Open Quantum Materials Database"}, "values": {"sites": {"Ba1": {"Vzz_1e21_V_per_m2": 0.54, "asymmetry": 0.0, "isotope": "137Ba", "quadrupole_coupling_size_MHz": 3.07, "highest_NQR_line_MHz": 1.53}, "Ba2": {"Vzz_1e21_V_per_m2": 21.0, "asymmetry": 0.0, "isotope": "137Ba", "quadrupole_coupling_size_MHz": 120, "highest_NQR_line_MHz": 59.8}, "Cd": {"Vzz_1e21_V_per_m2": 4.04, "asymmetry": 0.0}, "As": {"Vzz_1e21_V_per_m2": -11.5, "asymmetry": 0.0, "Vzz_axis": "along c", "isotope": "75As", "quadrupole_coupling_size_MHz": 86.4, "highest_NQR_line_MHz": 43.2}, "O": {"Vzz_1e21_V_per_m2": 9.37, "asymmetry": 0.0, "isotope": "17O", "quadrupole_coupling_size_MHz": 5.8, "highest_NQR_line_MHz": 1.74}}}, "ground_state": {"method": "r²SCAN+rVV10", "program": "dft", "energy_above_hull_meV_per_atom": 0, "magnetic_order": "none"}, "notes_on_the_results": {"notes": ["By Löwdin's projections, As's p orbital along the axis of Vzz holds 1.50 electrons, and the two across it 1.41 each on average. These counts move charge from anions to cations, so they compare only between sites with like neighbours, and to about 0.03 electron. In our tests an imbalance of under 0.2 electron followed the gradient poorly."]}, "run_times": {"this_property": ["r²SCAN+rVV10 single point with electric field gradients (14 atoms, 128 k-points): 45 s on 4 vCPUs (Intel Xeon).", "r²SCAN+rVV10 single point (14 atoms, 128 k-points): 46 s on 4 vCPUs (Intel Xeon).", "Together these used 6.1 vCPU-minutes."]}}